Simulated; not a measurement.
{"formula": "LiCrBO3", "space_group": "P-1", "property": "refractive index and optical absorption", "method": {"name": "r²SCAN+U by independent particles, moved to HSE06's gap, without excitons, local fields, phonons or spin–orbit coupling", "program": "dft", "known_error": "We have no test on magnets, and in our tests on 54 other crystals with direct gaps over 1.2 eV, it missed the refractive index measured below the gap by 3% on average."}, "notes": ["In a magnet one shift for all transitions is crude, and those within an ion's own shell, which colour many such crystals, are missing.", "The onsets share the error of HSE06's gap. In our tests on 44 magnetic insulators of 3d metals, HSE06 missed the measured gap, mostly an edge of absorption, by 0.7 eV on average, and was usually too wide.", "The remaining notes are on the crystal's structure and ground state.", "In our tests on oxides, the gap in r²SCAN with a U missed measured ones by 0.5 eV on average, and was about as often too wide as too narrow.", "r²SCAN+U can choose the wrong magnetic order, or give one to a crystal that really has none."], "caution": "The crystal's structure or ground state is in some doubt; see the notes after the results.", "values": {"refractive_index_at_long_wavelengths": 1.74, "electronic_permittivity": 3.04, "refractive_index_at_589_nm": 1.77, "refractive_index_at_589_nm_by_polarisation": {"at 58° from c": 1.74, "at 33° from b": 1.77, "at 31° from a": 1.79}, "birefringence_at_long_wavelengths": 0.049, "birefringence_at_589_nm": 0.054, "abbe_number": 41, "onset_of_direct_absorption_at_1_per_μm_eV": 3.85, "onset_above_band_gap_eV": 0.16, "onset_of_direct_absorption_at_10_per_μm_eV": 6.19, "direct_absorption_at_589_nm_per_μm": 0, "efficiency_of_an_ideal_solar_cell_0.5_μm_thick_by_direct_absorption_percent": 0.2}, "structure": {"cell": {"a": 5.24, "b": 5.24, "c": 5.63, "alpha": 90.98, "beta": 114.83, "gamma": 119.37}, "sites": [["Li", "2i", 0.0377, 0.1101, 0.3028], ["Cr", "2i", 0.3394, 0.7263, 0.2526], ["B", "2i", 0.3184, 0.5791, 0.7438], ["O", "2i", 0.148, 0.6473, 0.8414], ["O", "2i", 0.2546, 0.2915, 0.7068], ["O", "2i", 0.4668, 0.1997, 0.3315]], "relaxed_in": "r²SCAN+U (U = 1 eV on Cr)", "starting_structure": "a calculated one from the Materials Project"}, "ground_state": {"method": "r²SCAN+U", "program": "dft", "energy_above_hull_meV_per_atom": 111, "magnetic_order": "antiferromagnetic"}, "notes_on_the_results": {"notes": ["Every transition is moved up by 1.63 eV, which makes the least direct gap 3.72 eV, as in HSE06. The band gap in HSE06 is 3.68 eV, and without phonons nothing is absorbed between the two.", "The transition across r²SCAN+U's least direct gap is forbidden or nearly so: its Kane energy 2|p|²/m is under 0.01 eV. No transition at that point up to 3.0 eV higher has a mean Kane energy of 1 eV.", "Some polarisation reaches 1 per μm at 3.79 eV, and at 3.98 eV all of them do, a spread of 0.19 eV. The first polarisation lies at 7° from a and the last at 29° from c, 87° apart.", "Up to 11 eV, the mean ε₂, smoothed by 0.1 eV, has peaks of 0.46 at 4.2 eV, 0.73 at 6.3 eV, 2.2 at 7.9 eV and 3.3 at 9.7 eV.", "The remaining notes are on the crystal's structure and ground state.", "Another structure of this formula, one from the Materials Project in space group P-6, lies 9 meV per atom below the crystal.", "The lowest calculated mixture of competing phases rests on the fitted energy of Cr, with which that metal's compounds are usually off by 0.1 eV for each of its atoms, and seldom by over 0.3. Alloys and other metal-rich compounds of Cr are left out in r²SCAN+U, and one of them might lower the mixture."]}, "run_times": {"this_property": ["HSE06 single point with band energies (24 atoms, 32 k-points, bands at 1 k-point, spin-polarised): 61 s on 16 vCPUs (Intel Xeon).", "r²SCAN+U single point with independent-particle optics (24 atoms, 168 k-points, 84-point k-mesh for the optics, 154 bands, k·p interpolation between the k-points, spin-polarised): 1.7 min on 16 vCPUs (Intel Xeon).", "r²SCAN+U single point with independent-particle optics (24 atoms, 168 k-points, 1 k-point for the optics, 52 empty bands, spin-polarised): 30 s on 16 vCPUs (AMD EPYC).", "Together these used 51 vCPU-minutes."]}}